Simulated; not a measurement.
{"formula": "CsH2PO4", "space_group": "P2_1/m", "property": "effective masses", "method": {"name": "r²SCAN without spin–orbit coupling or phonons, as the bare bands' conductivity masses, averaged over each edge's carriers at 300 K", "program": "The DFT code and BoltzTraP2 26.3.1", "known_error": "We have no test on bands as narrow as its holes', whose masses depend strongly on the functional, and whose real carriers often hop as small polarons, while in our tests the electrons' masses of 12 semiconductors were 8% off HSE06's."}, "notes": ["A carrier's mass is the harmonic mean over directions.", "The distance to the next band is the least at one k-point, among the states within 0.1 eV of the edge.", "Values are capped at 50 mₑ. A heavier mass is only rough, and the interpolation's noise can make it far too light.", "Coordinates of k are in the reciprocal axes of the conventional cell.", "The remaining notes are on the crystal's structure and ground state.", "A measured crystal that otherwise matches it is reported with a distortion to a lower symmetry, which the calculated one lacks.", "The gap in r²SCAN is typically 20 to 30% too narrow, by our tests."], "caution": "The crystal's structure or ground state is in some doubt; see the notes after the results.", "structure": {"cell": {"a": 4.916, "b": 6.296, "c": 7.907, "beta": 108.39}, "sites": [["Cs", "2e", 0.4717, 0.25, 0.7341], ["H", "2a", 0, 0, 0], ["H", "2e", 0.676, 0.25, 0.3502], ["P", "2e", 0.028, 0.25, 0.2325], ["O", "2e", 0.3477, 0.25, 0.3191], ["O", "2e", 0.8908, 0.25, 0.3885], ["O", "4f", 0.0851, 0.5486, 0.8792]], "relaxed_in": "r²SCAN", "starting_structure": "a calculated one from the Materials Project"}, "values": {"electron_mass_mₑ": 0.48, "electron_masses_by_direction_mₑ": {"at 9° from [10−1]": 0.46, "across that direction": 0.49}, "electron_density_of_states_mass_mₑ": 0.48, "effective_density_of_conduction_states_at_300_K_per_cm3": 8.2e+18, "conduction_bottom_at": "Γ", "distance_to_the_next_conduction_band_eV": 1.67, "hole_mass_mₑ": 6.6, "hole_masses_by_direction_mₑ": {"along b": 2.7, "along a": 12, "normal to the ab plane": "over 50"}, "hole_density_of_states_mass_mₑ": 8.1, "effective_density_of_valence_states_at_300_K_per_cm3": 5.8e+20, "valence_top_at": "zone-boundary point k = (0.5, 0, 0)", "distance_to_the_next_valence_band_eV": 0.12}, "ground_state": {"method": "r²SCAN", "program": "dft", "energy_above_hull_meV_per_atom": 5, "magnetic_order": "none"}, "notes_on_the_results": {"notes": ["Holes, whose edge lies at the zone-boundary point k = (0.5, 0, 0): 2.74 mₑ along b, 11.9 along a and 140 normal to the ab plane, with a harmonic mean of 6.58. Their density-of-states mass, with all bands and valleys, is 8.14 mₑ. At the edge's own wavevector, the next band lies 0.43 eV lower. Among the states within 0.1 eV of the edge, that vertical distance falls to about 0.12 eV.", "The remaining notes are on the crystal's structure and ground state.", "The crystal lies 5 meV per atom above another structure of this formula, one from the Materials Project in space group P2_1/c."]}, "run_times": {"this_property": ["r²SCAN single point with band energies, 5 runs (16 atoms, 54 k-points): from 9 s (bands at 70 k-points) to 19 s (bands at 293 k-points) on 16 vCPUs (AMD EPYC), summing to 68 s.", "r²SCAN single point with band energies (16 atoms, 54 k-points, bands at 41 k-points): 15 s on 4 vCPUs (AMD EPYC).", "BoltzTraP2, band interpolation and Boltzmann transport (16 atoms, 4 bands, 518 irreducible k-points): 27 s on 4 vCPUs (AMD EPYC).", "Together these used 21 vCPU-minutes."]}}